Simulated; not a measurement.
{"formula": "PtOF2", "space_group": "Pca2_1", "property": "point defect", "of": {"defect": "interstitial O"}, "method": {"name": "HSE06 supercell at one k-point, with the atoms held where r²SCAN+rVV10 left them after a search in PBEsol, and corrected for its size", "program": "VASP 6.6.1, with our DFT code for the band gap and the permittivities, and pydefect 0.10.1 for the correction"}, "notes": ["Charges from +2 to −2 were calculated, in a supercell of 64 atoms whose images lie 9.8 Å apart. There, at one mean-value k-point, away from Γ, VASP relaxed 21 defect structures with PBEsol, and then, with r²SCAN+rVV10, the best at each charge that the defect held. A relaxation stops, often at its first step in the second functional, once it is predicted to gain under 4 meV more in the first or 8 meV in the second, and that gain is counted. One that runs out of steps may have up to 50 meV left. The size correction (after Kumagai and Oba) uses a static permittivity of 4.4 to 8.6 by axis.", "Only its likeliest places were calculated, so a lower one may have been missed.", "The remaining notes are on the crystal's structure and ground state.", "With spin–orbit coupling a gap in r²SCAN+rVV10 is usually too narrow, so it needn't be nearer the real one than the gap without."], "caution": "Some of these results are doubtful; see the notes after them.", "structure": {"cell": {"a": 4.895, "b": 7.478, "c": 4.938}, "sites": [["Pt", "4a", 0.007, 0.1625, 0], ["O", "4a", 0.1461, 0.0721, 0.3508], ["F", "4a", 0.1541, 0.3816, 0.1218], ["F", "4a", 0.1644, 0.7339, 0.1675]], "relaxed_in": "r²SCAN+rVV10", "starting_structure": "a calculated one from the Open Quantum Materials Database"}, "values": {"stable_charges": null, "transition_levels": null}, "ground_state": {"method": "r²SCAN+rVV10", "program": "our DFT code", "energy_above_hull_meV_per_atom": 40, "magnetic_order": "none"}, "notes_on_the_results": {"notes": ["VASP then ran HSE06 on three of the defect's structures and on the perfect cell, with the atoms held. Those are the states that were stable in r²SCAN or might become so, and the hybrid hasn't tested any other charge. The valence-band top is the perfect cell's highest level, moved by r²SCAN's step from its k-point to the true top, and the gap of 2.4 eV is HSE06's by our DFT code. These values leave out spin–orbit coupling, which narrows the ground state's gap by 0.18 eV.", "Its levels in HSE06 aren't settled, since not every run finished soundly.", "Counting from the valence-band top, the study from r²SCAN+rVV10's energies, in the same gap, has no level in the gap.", "These further numbers aren't settled. By HSE06's own states, at +1 and 0, (+1/0) lies 0.43 eV above the valence-band top.", "The remaining notes are on the crystal's structure and ground state.", "In our tests on compounds of Rh, Ir, Pd, Pt or Au with oxygen or a halogen, so narrow a gap in r²SCAN+rVV10 was typically 45 to 65% narrower than HSE06's, which may itself be too wide."], "on_the_method": {"known_error": "This sort of defect wasn't checked systematically, but donors' levels deeper than 0.1 eV were 0.3 eV from measured ones on average, and anion vacancies' 0.5 eV."}}, "run_times": {"this_property": ["Our DFT code, r²SCAN single point, 2 runs (16 atoms): 10 s (75 k-points) and 19 s (216 k-points) on 4 vCPUs (AMD EPYC).", "Our DFT code, r²SCAN single point with band energies (16 atoms, 75 k-points, bands at 95 k-points): 14 s on 16 vCPUs (AMD EPYC).", "Our DFT code, r²SCAN single point with band energies (16 atoms, 75 k-points, bands at 28 k-points): 15 s on 4 vCPUs (AMD EPYC).", "Our DFT code, HSE06 single point with band energies (16 atoms, 96 k-points, bands at 1 k-point): 93 s on 16 vCPUs (AMD EPYC).", "Our DFT code, r²SCAN single point with band energies (16 atoms, 96 k-points, bands at 4 k-points): 16 s on 4 vCPUs (AMD EPYC).", "Our DFT code, r²SCAN DFPT Γ-point phonons, permittivity and Born charges with their ground state (16 atoms, 150 k-points, further k-points of its own for the field's response): 90 s on 16 vCPUs (AMD EPYC).", "pydefect, finite-size charge corrections, 16 runs: 2 to 3 s each on 4 vCPUs, summing to 36 s.", "Its runs, timed or not, include those on the perfect crystal, and the semilocal search for the defect's structures."]}}